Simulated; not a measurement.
{"series": "Ru(Me-amd)2(CO)2* (Me-amd is N,N'-dimethylacetamidinate, C4H9N2), on the clean faces of conductors", "what_changes": "the face", "about": "These values are gathered from the members' own records, and the series may have further members that aren't given here. A pair of members is compared in the methods that have both. The methods disagree on it if two put it in opposite orders, each by more than any stated margin, and it's otherwise too close to tell if one is within that margin. Signs are counted likewise. A percentage is null where the mean size is within the margin. Agreement between methods doesn't show that they're right.", "quantities": [{"quantity": "the energy of Ru(Me-amd)2(CO)2(g) → Ru(Me-amd)2(CO)2*, in eV", "methods_and_checks": ["Plane-wave PAW DFT. rev-vdW-DF2 made the structures and vibrations, from starts that learned potentials proposed, and r²SCAN+rVV10, optB88-vdW and RPBE are single points on those structures. optB88-vdW is close kin to rev-vdW-DF2, so their agreement shows little, and RPBE has no dispersion, so it binds large fragments too weakly. A star marks what is adsorbed. Each fragment is alone in its cell on a clean face, where a film that grows is crowded and rough. Energies are electronic, with no zero-point energy unless they say so. Against 9 binding energies of H, O and small molecules on Ru, Rh and Ir, derived from measurements, the mean absolute error was 0.33 eV (29% of the mean size) in rev-vdW-DF2, 0.49 (43%) in r²SCAN+rVV10, 0.33 (29%) in optB88-vdW and 0.29 (25%) in RPBE. In rev-vdW-DF2, all of them were too strong. RPBE's error is mostly that of NH₃ and two alkanes, which it binds too weakly or not at all. In rev-vdW-DF2, 7 differences between them of over 0.2 eV (0.61 on average) were 25% off, and 100% had the right sign. So rev-vdW-DF2 missed our pass mark (0.2 eV and 25%, with differences under 50% off and 85% right in sign). Trends between faces are barely tested. No measured case had a halogen, a precursor or a large ligand, or was on Mo or a compound. In all 26 whole reactions that were checked against tabulated enthalpies (of metal halides, carbonyls and RuO₄), all four methods put the way from the gaseous precursor to the film too far uphill, by a mean 1.6 to 1.9 eV a molecule (47% to 57% of the mean size). Their spread doesn't show this error, and how it's shared among the steps is unknown."], "members": [{"member": "CsCl-type RuSi(110)", "rev-vdW-DF2": -1.29, "r²SCAN+rVV10": -1.52, "optB88-vdW": -1.38, "RPBE": 1.22}, {"member": "Ru(0001)", "rev-vdW-DF2": -4.72, "r²SCAN+rVV10": -5.53, "optB88-vdW": -4.61, "RPBE": -0.78}, {"member": "Ru(10-11)", "note": "In DFT 1 of its 4 starts didn't stay whole, and the lowest of those became Ru(Me-amd)2(CO)* + CO*, so this minimum may be a high and short-lived one, whose energy is no guide to how strongly the face binds it.", "rev-vdW-DF2": -5.37, "r²SCAN+rVV10": -6.16, "optB88-vdW": -5.21, "RPBE": -1.3}, {"member": "Ru(10-15)", "note": "In DFT 1 of its 4 starts didn't stay whole, and the lowest of those became Ru(Me-amd)(CO)2* + Me-amd*, so this minimum may be a high and short-lived one, whose energy is no guide to how strongly the face binds it.", "rev-vdW-DF2": -5.67, "r²SCAN+rVV10": -6.44, "optB88-vdW": -5.54, "RPBE": -1.88}, {"member": "RuAl(100)", "rev-vdW-DF2": -2.19, "r²SCAN+rVV10": -2.23, "optB88-vdW": -2.43, "RPBE": -0.07}, {"member": "RuAl(110)", "note": "In DFT 1 of its 4 starts didn't stay whole, and the lowest of those became Ru(Me-amd)2(CO)* + CO*, so this minimum may be a high and short-lived one, whose energy is no guide to how strongly the face binds it.", "rev-vdW-DF2": -4.29, "r²SCAN+rVV10": -4.88, "optB88-vdW": -4.15, "RPBE": -0.65}], "agreement": {"margin": 0.05, "all methods but RPBE": {"on_each_member's_sign": {"agree": 6, "disagree": 0}, "on_each_pair's_order": {"agree": 15, "disagree": 0}}, "all methods": {"on_each_member's_sign": {"agree": 5, "disagree": 1}, "on_each_pair's_order": {"agree": 15, "disagree": 0}}, "r²SCAN+rVV10 against rev-vdW-DF2": {"on_each_member's_sign": {"agree": 6, "disagree": 0}, "on_each_pair's_order": {"agree": 15, "disagree": 0}, "mean_difference": -0.538, "mean_absolute_difference_as_percent_of_the_mean_size": 13.7, "mean_absolute_difference_in_changes_between_members_as_percent_of_their_mean_size": 17.9}, "optB88-vdW against rev-vdW-DF2": {"on_each_member's_sign": {"agree": 6, "disagree": 0}, "on_each_pair's_order": {"agree": 15, "disagree": 0}, "mean_difference": 0.035, "mean_absolute_difference_as_percent_of_the_mean_size": 3.7, "mean_absolute_difference_in_changes_between_members_as_percent_of_their_mean_size": 8.5}, "RPBE against rev-vdW-DF2": {"on_each_member's_sign": {"agree": 5, "disagree": 1}, "on_each_pair's_order": {"agree": 15, "disagree": 0}, "mean_difference": 3.35, "mean_absolute_difference_as_percent_of_the_mean_size": 85.3, "mean_absolute_difference_in_changes_between_members_as_percent_of_their_mean_size": 44.5}}}]}